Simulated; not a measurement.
{"formula": "Cu3Mn(SeO3)4", "space_group": "P-1", "property": "band gap and magnetic moments under pressure", "method": {"name": "r²SCAN+U (U = 1.7 eV on Mn), from cells of slightly less and more volume with the shape and atoms relaxed, at 0 K", "program": "dft", "known_error": "In our tests of r²SCAN on nine mostly stiff crystals without moments, the gap's dE/d ln V was on average 1.0 eV from the measured one and its dE/dP 7 meV per GPa, though a soft crystal's error per GPa can be many times that, and those tests say nothing of a magnet's slopes."}, "notes": ["The remaining notes are on the crystal's structure and ground state.", "r²SCAN binds monovalent Cu in oxides too weakly against divalent Cu and the metal, by about 0.1 eV for each Cu atom in our test against measurement. So it makes Cu₂O unstable against CuO and Cu, though the real one is stable.", "r²SCAN+U can choose the wrong magnetic order, or give one to a crystal that really has none."], "caution": "Some of these results are doubtful; see the notes after them.", "values": {"gap_slope_with_pressure_meV_per_GPa": null, "gap_slope_with_log_volume_eV": null, "least_direct_gap_slope_with_log_volume_eV": 1.25, "log_moment_slope_with_log_volume": 0.12, "hydrostatic_bulk_modulus_GPa": 62.7}, "structure": {"cell": {"a": 5.282, "b": 6.053, "c": 7.421, "alpha": 90.17, "beta": 91.37, "gamma": 91.6}, "sites": [["Cu", "1a", 0, 0, 0], ["Cu", "1b", 0, 0, 0.5], ["Cu", "1e", 0.5, 0.5, 0], ["Mn", "1h", 0.5, 0.5, 0.5], ["Se", "2i", 0.0053, 0.4568, 0.2429], ["Se", "2i", 0.4964, 0.0379, 0.7542], ["O", "2i", 0.0975, 0.2945, 0.0686], ["O", "2i", 0.1069, 0.3024, 0.4251], ["O", "2i", 0.1651, 0.0681, 0.7462], ["O", "2i", 0.3217, 0.5715, 0.7586], ["O", "2i", 0.3968, 0.8073, 0.4204], ["O", "2i", 0.4099, 0.7942, 0.0698]], "relaxed_in": "r²SCAN+U (U = 1.7 eV on Mn)", "starting_structure": "a calculated one from the Materials Project"}, "ground_state": {"method": "r²SCAN+U", "program": "dft", "energy_above_hull_meV_per_atom": 26, "band_gap_eV": 0.31, "magnetic_order": "ferrimagnetic"}, "notes_on_the_results": {"notes": ["With 1% less and more volume (steps of 0.01 in ln V), and the shape and atoms relaxed, in the same magnetic order, the pressure changes by +0.65 and −0.60 GPa, which is a bulk modulus of 62.7 GPa. Each 1% of volume changes a by 0.43%, b by 0.43% and c by 0.15%, and the angles too.", "The r²SCAN+U gap changes by −20 meV when squeezed and by +9 meV when stretched. Those make no single slope, as the top of the valence bands moves to another k-point when stretched. The squeezed side alone gives a dE/d ln V of 1.99 eV and the stretched side 0.86, and neither counts as a result.", "The least direct gap changes by −12 meV when squeezed and by +13 meV when stretched, so its dE/d ln V is 1.25 eV and its dE/dP is −19.9 meV per GPa.", "The integral of the spin density's size, which is 0.39 μB per atom, changes by −0.12% when squeezed and by +0.12% when stretched, so d ln m/d ln V is 0.12. The net moment doesn't change.", "The remaining notes are on the crystal's structure and ground state.", "The crystal has moments on Cu, which has no U, and in our tests on such compounds the gap in r²SCAN+U was typically a third of HSE06's."]}, "run_times": {"this_property": ["r²SCAN+U relaxation in a fixed cell, 9 runs (20 atoms, 144 k-points, spin-polarised): from 51 s (1 step) to 2.3 min (5 steps) on 16 vCPUs (Intel Xeon), summing to 15 min.", "r²SCAN+U single point with band energies, 3 runs (20 atoms, 144 k-points, spin-polarised): from 40 s (bands at 66 k-points) to 43 s (bands at 67 k-points) on 16 vCPUs (Intel Xeon), summing to 2.1 min.", "Together these used 4.6 vCPU-hours."]}}